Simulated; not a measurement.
{"formula": "NiRh4CuAl2", "space_group": "P4/mmm", "property": "magnetic moments under pressure", "method": {"name": "r²SCAN, from cells of slightly less and more volume with the shape and atoms relaxed, at 0 K", "program": "dft", "known_error": "In our tests of r²SCAN on three strongly magnetic metals, the net moment's fall with pressure was within 12% of the measured one in two of them, but three times too small in YFe₂, and in 29 crystals whose d ln m/d ln V was 1 or more, another meta-GGA found no magnetic order in half, and typically differed by a factor of two in the rest."}, "notes": ["The remaining notes are on the crystal's structure and ground state.", "r²SCAN can give a metal moments that are too large, or that the real one lacks, and can choose the wrong order."], "structure": {"cell": {"a": 4.177, "c": 5.922}, "sites": [["Ni", "1a", 0, 0, 0], ["Rh", "4i", 0, 0.5, 0.2474], ["Cu", "1d", 0.5, 0.5, 0.5], ["Al", "1b", 0, 0, 0.5], ["Al", "1c", 0.5, 0.5, 0]], "relaxed_in": "r²SCAN", "starting_structure": "a calculated one from the Open Quantum Materials Database"}, "values": {"log_moment_slope_with_log_volume": 0.95, "hydrostatic_bulk_modulus_GPa": 216}, "ground_state": {"method": "r²SCAN", "program": "dft", "energy_above_hull_meV_per_atom": 33, "magnetic_order": "ferromagnetic"}, "notes_on_the_results": {"notes": ["With 2% less and more volume (steps of 0.02 in ln V), and the shape and atoms relaxed, in the same magnetic order, the pressure changes by +4.53 and −4.12 GPa, which is a bulk modulus of 216 GPa. Each 1% of volume changes a by 0.33% and c by 0.34%.", "The integral of the spin density's size, which is 0.36 μB per atom, changes by −1.86% when squeezed and by +1.94% when stretched, so d ln m/d ln V is 0.95. The net moment changes by −0.030 and +0.031 μB per formula unit."]}, "run_times": {"this_property": ["r²SCAN relaxation in a fixed cell, 5 runs (8 atoms, 864 k-points, spin-polarised): from 9 s (1 step) to 19 s (3 steps) on 16 vCPUs, summing to 61 s."]}}